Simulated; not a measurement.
{"step": "Ta(NH3)Cp(CO)2* → Ta(NH3)Cp(CO)* + CO*", "abbreviations": {"Cp": "cyclopentadienyl, C5H5"}, "face": "ε-TaN(10-11)", "about": "Part of a network of reactions for the thermal atomic layer deposition of TaN on itself. The slab was cut from the crystal at rev-vdW-DF2's lattice (a = 5.210, c = 2.913 Å), and is 9.2 Å thick, with its lowest 58% of atoms held and N outermost. In rev-vdW-DF2 it had the lowest surface energy of 12 endings with the film's own formula, of 4 low-index faces that aren't polar, each in its smallest cell. In rev-vdW-DF2's tests of this slab with Cl, CO and an adatom, a finer k-mesh than the energies' moved an energy of adsorption by up to 0.02 eV (0.7%), a wider cell (where the site was the same) by 0.006 eV (0.3%), and more held layers by 0.03 eV (1.1%), where the percentages are of those energies' mean size. Vibrations are taken on a rigid slab, so by the reduced mass the stretch of a bond to one of its N, other than H's, can be a quarter or more too low. The film is taken to be this form of the crystal, though it may grow in another, or be amorphous.", "method": "Plane-wave PAW DFT in our DFT code. rev-vdW-DF2 made the structures and vibrations, from starts that learned potentials proposed, and r²SCAN+rVV10, optB88-vdW and RPBE are single points on those structures. optB88-vdW is close kin to rev-vdW-DF2, so their agreement shows little, and RPBE has no dispersion, so it binds large fragments too weakly. A star marks what is adsorbed. Each fragment is alone in its cell on a clean face, where a film that grows is crowded and rough. Energies are electronic, with no zero-point energy unless they say so. The slab is Ta84N84, with its lowest 98 atoms held, in a cell of 1.96 nm² by 27.5 Å, with a dipole correction. Its k-mesh is 2×2 shifted for structures and 2×2 shifted for energies, which are extrapolated from a Gaussian smearing of 0.2 eV. Each energy had a search for lower electronic states. rev-vdW-DF2's also tested for a magnet, and the other methods have spin only where it found one. Wavenumbers are with the slab held still, so by the reduced mass the stretch of a bond to one of its atoms is too low, by up to about half where that atom is much the lighter. Reactants and products are each at their lowest found, and apart, from runs that aren't among those timed here. Atoms count as bonded within 1.22 times the sum of their covalent radii plus 0.1 Å, and hollows of different stacking aren't told apart.", "search": "The learned potential PET-MAD began 18 scans and 40 guesses with the bonds half made, and refined the lowest, which it also tried at 24 other places. Another learned potential climbed from 32 copies of the lowest tops. A second search began from a low pose of Ta(NH3)Cp(CO)2* that DFT had relaxed, and DFT also tried pulling that apart. DFT tried 1 of the lowest paths, and a lower one may exist. Moves between sites and conformers are taken to be faster than the step. One calculator jumped between all these structures, which is the likely cause of any warning on its trajectory's energy.", "known_errors": ["Against 15 barriers of small molecules on Ru, Rh, Ir and NiAl, derived from measurements (three are those of functionals that match molecular beams, one of them RPBE), the mean absolute error was 0.41 eV (46% of the mean size) in rev-vdW-DF2, 0.50 (55%) in r²SCAN+rVV10, 0.35 (39%) in optB88-vdW and 0.16 (18%) in RPBE. On average rev-vdW-DF2 put the 7 from the gas 0.56 eV (77%) too low, the 5 splittings on the surface 0.29 eV (31%) too low and the 3 recombinations 0.28 eV (22%) too high. In rev-vdW-DF2, 29 differences between them of over 0.2 eV (0.87 on average) were 58% off, and 86% had the right sign. So rev-vdW-DF2 missed our pass mark (0.2 eV and 25%, with differences under 50% off and 85% right in sign). RPBE met it. Trends between faces are barely tested. No measured case had a halogen, a precursor or a large ligand, or was on Mo or a silicide.", "In all 26 whole reactions that were checked against tabulated enthalpies (of metal halides, carbonyls and RuO₄), all four methods put the way from the gaseous precursor to the film too far uphill, by a mean 1.6 to 1.9 eV a molecule (47% to 57% of the mean size). Their spread doesn't show this error, and how it's shared among the steps is unknown.", "A random 162 steps were searched again on PET-MAD alone, about three times as hard and from another seed. In rev-vdW-DF2 its top was over 0.1 eV lower (about 14% of a typical barrier) in 24, and that much higher in 11. Only 10 of the lower ones were converged saddles that lead to the products, and those were at most 0.5 eV lower.", "As a test of the program alone, VASP made r²SCAN+rVV10 single points on the same structures for 1099 steps of smaller fragments without spin. Its barriers differed from our DFT code's by a mean 0.004 eV (0.6% of their mean size), and by at most 0.03."], "outcome": "The top is a saddle that was converged on DFT's forces, with a negative curvature along its mode. DFT relaxations from its two sides gave the structures before and after it. Those could stop at 0.05 eV/Å, so either may be a shelf and no true minimum.", "top_above_the_reactants_eV": {"rev-vdW-DF2": 0.32, "r²SCAN+rVV10": 0.4, "optB88-vdW": 0.29, "RPBE": 0.38, "range": "0.11 eV, 32% of their mean size (0.11 eV without RPBE)"}, "reaction_energy_eV": {"rev-vdW-DF2": -0.46, "r²SCAN+rVV10": -0.46, "optB88-vdW": -0.27, "RPBE": 0.2, "range": "0.66 eV, 190% of their mean size (0.19 eV without RPBE)", "signs": "differ, but only by RPBE's"}, "rates": {"about": "By transition-state theory, at kT/h over the highest in free energy of the top and the two sides, with no tunnelling, diffusion or count of equivalent paths. Where two fragments meet, a constant is per site, and is to be multiplied by both coverages. The adsorbate's atoms vibrate harmonically on a rigid slab, with imaginary modes and those under 50 cm⁻¹ raised to that, which understates the entropy of what is loosely bound.", "°C": [200, 300, 400], "forward": {"rev-vdW-DF2_zero_point_change_to_the_top_eV": -0.1, "rev-vdW-DF2_prefactor_over_the_top_at_300_°C_per_s": "2.8e+12", "log10_rate_constant_per_s": {"rev-vdW-DF2": [10.0, 10.4, 10.8], "r²SCAN+rVV10": [9.2, 9.8, 10.2], "optB88-vdW": [10.4, 10.8, 11.1], "RPBE": [9.4, 10.0, 10.4], "range": [1.2, 1.0, 0.9], "range_without_RPBE": [1.2, 1.0, 0.9]}}, "backward": {"rev-vdW-DF2_zero_point_change_to_the_top_eV": 0.04, "rev-vdW-DF2_prefactor_over_the_top_at_300_°C_per_s": "3.6e+13", "log10_rate_constant_per_s": {"rev-vdW-DF2": [4.7, 6.3, 7.4], "r²SCAN+rVV10": [4.0, 5.7, 6.8], "optB88-vdW": [7.2, 8.3, 9.1], "RPBE": [11.3, 11.7, 12.0], "range": [7.3, 6.0, 5.2], "range_without_RPBE": [3.2, 2.6, 2.3]}}}, "in_rev-vdW-DF2": {"apart": {"Ta(NH3)Cp(CO)2*": "Ta to 2 N and 3 Ta; C to 2 Ta (×2); O to 1 Ta; O to 2 Ta", "Ta(NH3)Cp(CO)*": "Ta to 2 N and 4 Ta; C to 1 Ta (×2); C to 3 Ta; H to 1 Ta; C to 2 Ta (×2); O to 1 Ta", "CO*": "C to 3 Ta; O to 2 Ta"}, "along_the_path": {"before": {"eV_against_the_top_on_the_structures_mesh": -0.03, "parting_Ta1–O13_Å": 2.27, "bonded": "Ta to 1 N and 2 Ta; C to 1 Ta; H to 1 Ta; C to 2 Ta (×2); O to 2 Ta"}, "top": {"eV_against_the_top_on_the_structures_mesh": 0.0, "parting_Ta1–O13_Å": 2.57, "bonded": "Ta to 1 N and 2 Ta; C to 1 Ta; H to 1 Ta; C to 2 Ta (×2); O to 2 Ta"}, "after": {"eV_against_the_top_on_the_structures_mesh": -0.47, "parting_Ta1–O13_Å": 3.8, "bonded": "Ta to 1 N and 2 Ta; C to 1 Ta; H to 1 Ta; C to 2 Ta (×2); O to 1 Ta; O to 2 Ta"}}, "at_the_top": {"bonds_to_the_slab_Å": {"Ta1–N(s)": [1.99], "Ta1–Ta(s)": [3.04, 3.15], "C6–Ta(s)": [2.44], "H7–Ta(s)": [2.12], "C12–Ta(s)": [2.05, 2.54], "C14–Ta(s)": [2.3, 2.38], "O15–Ta(s)": [2.1, 2.31]}, "own_bonds_Å": {"Ta1–C2": 2.45, "Ta1–C4": 2.36, "C2–C4": 1.43, "Ta1–C6": 2.32, "C4–C6": 1.45, "C6–H7": 1.17, "Ta1–C8": 2.38, "C6–C8": 1.45, "Ta1–C10": 2.49, "C2–C10": 1.42, "C8–C10": 1.42, "Ta1–O13": 2.57, "C12–O13": 1.25, "Ta1–C14": 2.0, "C14–O15": 1.38, "Ta1–N16": 2.29}, "bader_charge_e": -1.27, "bader_charges_e": {"Ta1": 2.03, "C2": -0.15, "C4": -0.15, "C6": -0.36, "C8": -0.13, "C10": -0.13, "C12": 0.08, "O13": -1.19, "C14": -0.49, "O15": -1.13, "N16": -1.1}, "work_function_eV": {"clean": 4.27, "with_it": 3.58}, "d_band_centre_of_the_bonded_atoms_when_clean_eV": 0.89, "largest_move_of_a_slab_atom_Å": 0.22, "wavenumbers_cm-1": "76i 59 69 100 121 133 142 152 168 180 249 254 266 311 325 332 367 373 380 429 454 486 572 574 619 631 667 774 780 785 828 854 858 889 969 1024 1045 1075 1084 1134 1200 1230 1289 1347 1385 1400 1418 1573 1588 2163 3093 3123 3129 3136 3144 3367 3440", "structure_Å": "Ta1 0.00 0.00 1.69; C2 0.59 -1.06 3.81; H3 1.18 -0.55 4.57; C4 1.13 -1.80 2.72; H5 2.18 -1.93 2.49; C6 0.04 -2.31 1.91; H7 0.17 -3.30 1.31; C8 -1.17 -1.87 2.58; H9 -2.19 -2.07 2.25; C10 -0.82 -1.13 3.74; H11 -1.53 -0.67 4.43; C12 2.54 1.83 1.00; O13 2.37 0.97 1.88; C14 -1.76 0.34 0.80; O15 -3.05 -0.18 0.77; N16 -0.06 2.16 2.43; H17 0.20 2.29 3.41; H18 0.63 2.70 1.87; H19 -0.98 2.59 2.27; Ta(s) -0.57 0.54 -1.25; Ta(s) 0.36 -2.23 -0.51; N(s) 0.93 -0.28 -0.05; Ta(s) 2.73 0.10 -0.85; Ta(s) 2.41 3.28 -0.45; Ta(s) -3.28 1.49 -0.49; Ta(s) -3.09 -1.86 -0.82"}}, "notes": ["Whatever has over nine atoms other than H is in a wider cell than the rest. Each energy is taken against its own cell's clean slab."], "doubts": ["Some of these results are doubtful; see the notes after them."], "notes_on_the_results": {"doubts": ["Ta(NH3)Cp(CO)2* has a pose 0.13 eV lower in rev-vdW-DF2 that counts as broken, though its Ta–C distance is only 2.98 Å, so its energy depends on where a bond is taken to end."]}, "run_times": ["a search for a fragment's poses with the learned potential PET-MAD (187 atoms): 1,935 s on 16 vCPUs (AMD EPYC).", "a search for a step's saddles with the learned potential PET-MAD, 2 runs (187 atoms): 3,385 to 3,990 s each on 16 vCPUs (AMD EPYC, Intel Xeon).", "rev-vdW-DF2 search for a saddle and its ends in our DFT code, with the learned potential PET-MAD choosing the steps, 3 runs (187 atoms): 5,769 to 19,605 s each on 16 vCPUs (AMD EPYC, Intel Xeon).", "rev-vdW-DF2 relaxation of a slab in our DFT code (168 atoms): 202 s on 16 vCPUs (Intel Xeon).", "a run of our DFT code that needed more memory, 2 runs (168 to 187 atoms): 312 to 422 s each on 16 vCPUs (AMD EPYC).", "rev-vdW-DF2 single point on a slab in our DFT code, with a search for lower electronic states, 2 runs (168 to 187 atoms): 890 to 1,078 s each on 32 vCPUs (AMD EPYC).", "r²SCAN+rVV10 single point on a slab in our DFT code, with a search for lower electronic states, 2 runs (168 to 187 atoms): 604 to 1,000 s each on 16 vCPUs (AMD EPYC, Intel Xeon).", "optB88-vdW single point on a slab in our DFT code, with a search for lower electronic states, 2 runs (168 to 187 atoms): 335 to 496 s each on 16 vCPUs (Intel Xeon).", "RPBE single point on a slab in our DFT code, with a search for lower electronic states, 2 runs (168 to 187 atoms): 377 to 431 s each on 16 vCPUs (Intel Xeon).", "rev-vdW-DF2 single point on a slab in our DFT code, with a search for lower electronic states (168 atoms): 192 s on 16 vCPUs (AMD EPYC).", "searches for saddles and their ends with a learned potential, and not DFT (187 atoms): 44 s on one shared H100.", "rev-vdW-DF2 force constants of an adsorbate by finite differences in our DFT code, 4 runs (187 atoms): 2,870 to 7,432 s each on 16 vCPUs (AMD EPYC, Intel Xeon)."]}